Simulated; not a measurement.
{"formula": "Sr2CdRuO6", "space_group": "C2/m", "property": "orbital make-up of the electronic states", "method": {"name": "r²SCAN, with Löwdin's projections of the states", "program": "our DFT code", "known_error": "In our tests on 61 crystals, our DFT code and VASP agreed within 0.05 eV on a centre and 1 point on a share nine times in ten, but another choice of orbitals often changes a share by 10 to 60% of itself, and typically moves a centre by 0.1 eV, or by 0.3 for an early metal's d and 0.7 for a metal's p."}, "notes": ["Our DFT code projects the states on free atoms' orbitals, made orthogonal by Löwdin's method, and our own script averages over energy, so counts and shares are approximate.", "A shell's centre is the mean energy of the middle 80% of its filled states, over all its element's atoms, and its marks are the means around their 10% and 90% points. Its count includes its share of the bonds, so a formally empty shell has one too.", "What a shell has below the lowest energy that is counted, as in the 2s bands of N, O and F, is left out, so its count can be short.", "In our tests against measurement (in arXiv:1505.05245 and arXiv:2007.11150), r²SCAN put the d states of Zn and Cd 1.6 to 3.2 eV too high.", "Energies are from the Fermi level, and states are counted down to −12 eV, or −17 for Cd 4d. A shell may have gaps between its marks, so its centre is a mean and needn't be a level. Weight in a distant band can pull a mark far out, and the centre too.", "Densities of states are of both spins, and are converged to about 5%, except beside narrow peaks and in dips. Those at the Fermi level are averaged over about 0.1 eV, so beside a steep edge they take in its tail.", "The rest of the states lies in shells that aren't named, such as most elements' outer s, or in no orbital, as between the atoms. Most metals' empty p shells aren't projected on, so their neighbours' counts and shares take in part of that weight.", "The empty d shell of Sr is projected on for the shares, and not for the counts.", "The d shell of Sr is wide enough to take in part of the neighbours' states, so its weight at the Fermi level can be too high.", "The remaining notes are on the crystal's structure and ground state.", "Without a U, r²SCAN can turn an insulating oxide or halide with moments into a metal.", "r²SCAN can give a metal moments that are too large, or that the real one lacks, and can choose the wrong order."], "caution": "The crystal's structure or ground state is in some doubt; see the notes after the results.", "values": {"filled_shells": {"Cd 4d": {"electrons_per_atom": 9.9, "centre_eV": -7.04, "lower_mark_eV": -7.6, "upper_mark_eV": -4.7}, "Ru 4d": {"electrons_per_atom": 5.4, "centre_eV": -4.76, "lower_mark_eV": -6.3, "upper_mark_eV": -0.5}, "O 2p": {"electrons_per_atom": 5.1, "centre_eV": -2.59, "lower_mark_eV": -5.7, "upper_mark_eV": -0.9}}, "states_at_the_fermi_level_per_eV_per_atom": 0.56, "mean_states_per_eV_per_atom_in_ranges_from_the_fermi_level": {"−1.5 to 0 eV": 0.67, "−0.3 to 0 eV": 0.53, "0 to 0.3 eV": 0.32, "0 to 1.5 eV": 0.26}, "shares_at_the_fermi_level_percent": {"O 2p": 55, "Ru 4d": 38, "Sr 4d": 3, "Cd 4d": 1, "the rest": 3}, "states_at_the_fermi_level_per_eV_per_atom_of_its_element": {"Sr 4d": 0.089, "Cd 4d": 0.036, "Ru 4d": 2.14, "O 2p": 0.52}}, "structure": {"cell": {"a": 9.847, "b": 5.693, "c": 5.828, "beta": 124.69}, "sites": [["Sr", "4i", 0.2472, 0, 0.7364], ["Cd", "2a", 0, 0, 0], ["Ru", "2d", 0, 0.5, 0.5], ["O", "4i", 0.2744, 0, 0.1875], ["O", "8j", 0.0505, 0.2642, 0.3238]], "relaxed_in": "r²SCAN", "starting_structure": "a calculated one from the Alexandria database"}, "ground_state": {"method": "r²SCAN", "program": "our DFT code", "energy_above_hull_meV_per_atom": 21, "magnetic_order": "ferromagnetic"}, "notes_on_the_results": {"notes": ["Within 1.5 eV of the Fermi level the density of states, per eV and atom and averaged over about 0.1 eV, is highest (1.22) at −1.05 eV. It stays above half of that from −2.43 to −0.78 eV, which reaches beyond those 1.5 eV. Unaveraged, it is under 0.002, as in a gap or a very light band, from about +0.37 to +0.82 eV.", "The remaining notes are on the crystal's structure and ground state.", "The ground state leaves out spin–orbit coupling, which is strong on Ru, and can change or remove the moments, and with them the order and any gap."]}, "run_times": {"this_property": ["Our DFT code, r²SCAN single point with density of states, 2 runs (10 atoms, 9×9×9 k-mesh, 16×16×16 k-mesh for the density of states, spin-polarised): 2.5 min each on 16 vCPUs (Intel Xeon).", "Of these, the runs added for the analysis of the shells (methods run: r²SCAN) used 39 vCPU-minutes.", "Of these, the runs added for the analysis of the Fermi level (methods run: r²SCAN) used 40 vCPU-minutes.", "A calculation may also rest on runs that weren't added for it."]}}